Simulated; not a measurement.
{"formula": "C4H14F5N2Sc", "space_group": "Ibam", "property": "lattice thermal conductivity", "of": {"temperature_K": 600}, "method": {"name": "the phonons' Boltzmann equation with three-phonon, four-phonon and isotope scattering, and wave-like tunnelling between branches, on forces from r²SCAN+rVV10", "program": "The DFT code, phono3py 4.13 and FourPhonon 1.3, with our own scripts for the force constants", "known_error": "In our tests near 300 K, some in PBEsol, crystals that were too anharmonic for this method or had imaginary modes came out at 0.3 to 4 times the measured value."}, "notes": ["An element's sites are numbered in the order in which the structure lists them.", "Wavevectors q are in the reciprocal axes of the conventional cell. After ≡ comes the shortest equivalent one.", "The remaining notes are on the crystal's structure and ground state.", "The gap in r²SCAN+rVV10 is typically 20 to 30% too narrow, by our tests."], "caution": "Some of these results are doubtful; see the notes after them.", "values": {"conductivity_W_per_m_K": null}, "structure": {"cell": {"a": 9.098, "b": 11.274, "c": 8.245}, "sites": [["N", "8j", 0.2127, 0.2837, 0], ["H", "8j", 0.2041, 0.1936, 0], ["H", "16k", 0.0066, 0.3046, 0.1075], ["H", "16k", 0.1386, 0.5, 0.1065], ["H", "16k", 0.2309, 0.1887, 0.3967], ["Sc", "4a", 0, 0, 0.25], ["C", "8j", 0.064, 0.3373, 0], ["C", "8j", 0.0757, 0.4714, 0], ["F", "4c", 0, 0, 0], ["F", "16k", 0.1551, 0.1258, 0.2412]], "relaxed_in": "r²SCAN+rVV10", "starting_structure": "a measured one from the Crystallography Open Database"}, "ground_state": {"method": "r²SCAN+rVV10", "program": "dft", "energy_above_hull_meV_per_atom": 45, "magnetic_order": "none"}, "notes_on_the_results": {"notes": ["The conductivity isn't settled, since at 600 K the calculated widths of its phonons are on average 46.1% of their frequencies, counting none as over 100%, and we trust this perturbation theory only up to 8%. Without four-phonon scattering, whose calculated rates are unsure once they are so high, the mean width would be 10.4%. The fitted force constants give no imaginary phonon.", "Much of the heat would pass by tunnelling between modes, which this method overestimates in a crystal of weakly bound layers, chains or molecules. The solution itself came to 3.21 W/(m K), as a mean over directions. That and the figures below may be far off, and count as no values. In our tests, crystals that were too anharmonic mostly came out at 0.4 to 0.9 times their measured conductivities, but CuI at 4 times. The force constants were fitted to the forces in 36 randomly displaced supercells, with Born charges found by perturbation theory with r²SCAN.", "By direction, the solution came to 2.38 W/(m K) along a, 2.82 along b and 4.44 along c. The lowest isn't settled, since much of it is tunnelling between modes, which this method overestimates across weakly bound layers or chains. The middle principal value, 2.82, may be too high, since 98% of it is tunnelling between modes, which this method overestimates across weakly bound chains or molecules.", "The heat capacity is 3.08 MJ/(m³ K). In displacements as large as classical thermal motion's, the cubic forces are 21% of the harmonic ones. The strongest bonds set that figure, which says little of a loosely held atom. Over all the modes, most of which carry little heat, the phonons' widths are on average 46.1% of their frequencies, and would be 10.4% without four-phonon scattering. Four-phonon collisions make 55% of the scattering of those that carry the heat.", "Half of the heat is carried by phonons below 106 cm⁻¹, and nine tenths below 493, in a spectrum that reaches 3493 and whose widest gap runs from 1686 to 2997. Half is carried by free paths of over 0.23 nm, in modes that hold 4.2% of the heat capacity. Half is carried by phonons that are faster than 1.8 km/s, and half by those that live longer than 0.13 ps. These medians follow whichever modes still carry the heat, so more scattering can raise them.", "By frequency, in steps of 100 cm⁻¹ from zero, the shares of the heat are 48, 13, 13, 10, 7 and 7%, with 2% above 600. By branch, counted from the lowest at each wavevector, the first 6 carry 8, 10, 4, 7, 5 and 4%, and the other 150 together 62%.", "These are the 8 modes with the largest shares of the heat on this mesh of 90 wavevectors, each with its number of equivalent wavevectors, its frequency, speed and lifetime, and their joint share: branch 1 at q = (0, 1/3, 0), ×2, 28 cm⁻¹, 2.4 km/s, 1.3 ps, 3.6%; branch 2 at q = (0, 1/3, 0), ×2, 32 cm⁻¹, 3.1 km/s, 0.49 ps, 2.4%; branch 2 at q = (0, 0, 1/5), ×2, 25 cm⁻¹, 2.8 km/s, 0.69 ps, 2.0%; branch 2 at q = (0, 1/3, 1/5), ×4, 32 cm⁻¹, 2.1 km/s, 0.55 ps, 1.9%; branch 1 at q = (0, 0, 1/5), ×2, 17 cm⁻¹, 1.8 km/s, 1.4 ps, 1.7%; branch 4 at q = (1/3, 0, 0), ×2, 49 cm⁻¹, 2.8 km/s, 0.31 ps, 1.6%; branch 46 at q = (1/3, 1/3, 2/5), ×8, 327 cm⁻¹, 4.7 km/s, 0.06 ps, 1.6%; branch 5 at q = (1/3, 1/3, 2/5), ×8, 54 cm⁻¹, 1.4 km/s, 0.50 ps, 1.4%. The modes nearest Γ also stand for the longer waves that the mesh misses, so their shares, and those of the lowest frequencies, depend on the mesh. The four-phonon rates are sampled at random, so the lifetime and share of a mode that is scattered mostly that way can be far off.", "It would be 6% higher without four-phonon scattering, the same with one isotope of each element, and the same by relaxation times, which treat every collision as resisting the flow. Tunnelling between modes gives 98% of it, or 3.1 W/(m K), which is left out of the shares of the heat above. In grains of 100 nm, whose walls scatter every phonon, it is 3.21 W/(m K), or 100% as much. That includes 3.1 W/(m K) of tunnelling, which was calculated again with the walls' scattering added to the modes' widths. Of the heat in those grains, tunnelling aside, half is carried below 106 cm⁻¹ and nine tenths below 493, and the lowest three branches carry 22%. Tunnelling isn't calculated again for the mean values without four-phonon scattering and with one isotope of each element, but is held at 3.1 W/(m K).", "By the fitted force constants, the lowest optical mode at Γ is 54 cm⁻¹, with 81% of its kinetic energy on F (81% on F2) and 13% on C; and the lowest mode of the waves that double the cell, at the zone-boundary point q = (0, 0, 1) ≡ (0, 1, 0), is 18 cm⁻¹, with 54% of its kinetic energy on F (27% on F2 and 27% on F1), 24% on C (12% on C1 and 12% on C2) and 15% on N. Under 40 cm⁻¹ the fit can be off by tens of cm⁻¹, and can hide a weak instability. A mode can be low because its atoms are heavy, so these shares needn't show which atom is held most loosely.", "At 600 K its phonons are strongly damped. Heat then also shifts their frequencies, which is left out, and can change the value by a third or more. The widths and the four-phonon share may be too high, and the conductivity too low, since the crystal has stiff bonds, with phonons up to 3493 cm⁻¹, and where such bonds swing, as in a molecular ion, this method can overstate four-phonon scattering. Hydrogen's zero-point motion is large, and its effect on the force constants is left out. In our test, r²SCAN gave LiH 1.5 times its measured conductivity, and NaH 3 times a pressed pellet's.", "In its harmonic spectrum, by frozen waves, a mode at Γ or on the zone's boundary is too soft, beside the calculation's noise, to be sure of its frequency or that it's real."]}, "run_times": {"this_property": ["Drawing of randomly displaced supercells: 5 s on 4 vCPUs (AMD EPYC).", "r²SCAN+rVV10 single point, 40 runs: from 6 s (156 atoms, 4 k-points) to 41 s (260 atoms, 2×2×2 k-mesh) on 16 vCPUs, summing to 11 min.", "r²SCAN DFPT permittivity and Born charges with their ground state (52 atoms, 3×3×3 k-mesh, further k-points of its own for the field's response): 15 s on 16 vCPUs (AMD EPYC).", "phono3py and FourPhonon, phonon Boltzmann transport with three-phonon scattering and randomly sampled four-phonon processes, after a fit of force constants to given forces (52 atoms, 90 three-phonon q-points): 11 min on 16 vCPUs (AMD EPYC).", "Together these used 5.9 vCPU-hours."]}}